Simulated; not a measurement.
{"conductor": "NiAl (CsCl type)", "grain_boundary": "asymmetric 70.5° tilt boundary about [110], (0 0 1)/(-2 2 1)", "series": ["Asymmetric tilt boundaries about [110] in NiAl (CsCl type)", "The asymmetric 70.5° tilt boundary about [110], (0 0 1)/(-2 2 1) in cubic conductors"], "method_of_the_energies": "Plane-wave PAW DFT in our DFT code, at 0 K, without vibrations or spin–orbit coupling. The periodic cell has 198 atoms, and two boundaries about 16 Å apart, which an inversion makes alike. r²SCAN relaxed its atoms (to 0.015 eV/Å, on a coarser mesh, and without the program's test for saddles) and its third vector. The energies are single points on a mesh of 28 k-points in the whole zone, in a single layer along the normal, with a Gaussian smearing of 0.15 eV extrapolated to none, and with the search for lower electronic states on. Those in PBEsol and RPBE are on r²SCAN's structures, scaled evenly to each method's own bulk volume. The plane waves fade out smoothly around 480 eV in r²SCAN, 450 eV in PBEsol and 450 eV in RPBE. The boundary's energy is the excess over the perfect crystal, on the same k-points in the plane, so that much of their error cancels.", "method_of_the_resistance": "Landauer transmission at zero bias between two semi-infinite perfect crystals, from plane-wave PAW DFT in our DFT code, in r²SCAN, PBEsol and LAK (the meta-GGA of Lebeda, Aschebrock and Kümmel), all on one structure. The junction's potential comes from a slab of 288 atoms, with about 15 Å or more of each crystal, k-points that span 38 Å or more, a Gaussian smearing of 0.1 eV and no search for lower electronic states. Each crystal's potential comes from a bulk run of its own. The plane waves fade out smoothly around 480 eV in r²SCAN, 360 eV in PBEsol and 570 eV in LAK. The conductance per area, G, is averaged over the electrons' energies at 300 K, with the atoms at rest, and is summed over 74 inequivalent k-points in r²SCAN, on a fixed mesh of 12×12. With G₁ and G₂ the perfect crystals' ballistic conductances, the specific resistance is 1/G − (1/G₁ + 1/G₂)/2, a formula that takes the arriving electrons' directions to be randomised. 1 fΩ m² is 10⁻¹⁵ Ω m². The junction is one boundary of the periodic cell, cut midway to the next on each side, and not relaxed again. The program's second, refined self-consistent run was left out.", "structure_found_by": "Learned potentials only proposed the structures. 4 independent searches, and one more from their best, made 28,636 trials on the learned NEP89 and PET-MAD-XS, many with annealing, that varied the grains' slide and the boundary's number of atoms, and exchanged unlike atoms, at the crystal's own composition. The learned PET-MAD ranked the best, and another learned potential annealed the lowest again. r²SCAN relaxed 13 candidates, and this is the lowest that ended soundly, as the relaxation's mesh ranked them. No larger repeat was tried, and the search kept the boundary to a layer about 10 Å thick.", "tests": "These tests began from our usual meshes, which have a single layer of k-points along the normal. We tested one randomly drawn high-angle boundary in each of nine conductors, in r²SCAN. Grains about 1.7 times as thick changed the energy by at most 3%. Outside MoSi2, they changed the resistance by 4% in Cu and by under 2% in the rest. In six, 18 Å of each crystal in place of 11, and a finer sum over k-points, each changed the resistance by under 1%. MoSi2's changed by 7% with a longer slab and by 2% with a finer sum. Searches twice as long, from other seeds, changed the energy by at most 1.9% for eight boundaries in elemental metals and eight in compounds, but two of their resistances by 5 and 9%. For one boundary each in CoAl, RhAl, IrAl, NiSi and NiSi2, 22 Å of each crystal in place of 15 changed the resistance by at most 0.4%, though a crystal's potential had strayed by up to 0.5 eV. On 15 ordered grain boundaries in 11 conductors, 25 Å of each crystal in the slab changed the resistance by at most 0.5%. As a second code, SIESTA with TBtrans repeated 21 of our smaller general boundaries and faults in PBEsol, on the same structures and by the same formula. Of those, 9 had guests, and all were drawn at random. Our DFT code's whole resistance differed from SIESTA's by a median 0.9%, and by at most 19%.", "lab_check": "We found no usable measurement of the resistance of a boundary or fault in such a compound. On elemental metals' clean boundaries this method missed its lab check, as in earlier studies, since real polycrystals resisted up to several times as much. These energies haven't been compared with measurements.", "geometry": {"chosen": "As one of a series of tilts about [110], with unlike planes on the two sides.", "lower grain": {"plane": "(0 0 1)", "along_x": "[-1 0 0]"}, "upper grain": {"plane": "(-2 2 1)", "along_x": "[-2 -1 -2]"}, "disorientation_deg": 60.0, "that_smallest_equivalent_rotation's_axis_from_the_boundary's_normal_deg": 55, "sigma": 3, "largest_strain_of_either_grain_in_the_plane_percent": 0.0, "r²SCAN_lattice_constants_A": [2.864, 2.864, 2.864]}, "energy_J_m2": {"r²SCAN": 0.65, "PBEsol": 0.59, "RPBE": 0.53}, "resistance": {"r²SCAN": {"specific_resistance_fOhm_m2": 0.73, "conductance_per_fOhm_m2": 0.5839, "perfect_crystal's_ballistic_conductance_per_fOhm_m2": {"lower grain": 0.978, "upper grain": 1.06}, "percent_of_channels_reflected": {"lower grain": 40.3, "upper grain": 45.0}, "percent_that_must_reflect_for_want_of_a_channel_at_the_same_wavevector_of_this_cell": {"lower grain": 4.0, "upper grain": 12.0}, "change_in_the_resistance_on_every_other_k_point_percent": -1.9}, "PBEsol": {"specific_resistance_fOhm_m2": 0.693, "conductance_per_fOhm_m2": 0.5994, "perfect_crystal's_ballistic_conductance_per_fOhm_m2": {"lower grain": 0.989, "upper grain": 1.07}, "percent_of_channels_reflected": {"lower grain": 39.4, "upper grain": 43.7}, "percent_that_must_reflect_for_want_of_a_channel_at_the_same_wavevector_of_this_cell": {"lower grain": 4.0, "upper grain": 11.0}, "change_in_the_resistance_on_every_other_k_point_percent": 0.3}, "LAK": {"specific_resistance_fOhm_m2": 0.773, "conductance_per_fOhm_m2": 0.5685, "perfect_crystal's_ballistic_conductance_per_fOhm_m2": {"lower grain": 0.974, "upper grain": 1.06}, "percent_of_channels_reflected": {"lower grain": 41.7, "upper grain": 46.3}, "percent_that_must_reflect_for_want_of_a_channel_at_the_same_wavevector_of_this_cell": {"lower grain": 5.0, "upper grain": 12.0}, "change_in_the_resistance_on_every_other_k_point_percent": -3.0}}, "its_range_across_methods_as_percent_of_their_mean": 10.9, "resistivity_that_one_such_boundary_across_a_line_every_10_nm_would_add_uOhm_cm": {"r²SCAN": 7.3, "PBEsol": 6.93, "LAK": 7.73}, "resistance_over_that_of_a_wall_that_scatters_every_electron_at_random": {"r²SCAN": 0.74, "PBEsol": 0.71, "LAK": 0.78}, "copper_by_the_same_methods": {"of": "the same boundary", "specific_resistance_fOhm_m2": {"r²SCAN": 0.124, "PBEsol": 0.124, "LAK": 0.127}, "this_one's_over_that": {"r²SCAN": 5.9, "PBEsol": 5.6, "LAK": 6.1}}, "another_form_of_this_boundary": {"about": "In r²SCAN, the next form, as the relaxation's mesh ranked them.", "energy_J_m2": 0.81, "specific_resistance_fOhm_m2": 0.674}, "the_boundary": {"about": "In r²SCAN, against the perfect crystal with as many atoms. An atom is disturbed if its dozen or so nearest neighbours lie, as a root mean square, over 0.25 Å from their places on either side, where one of the wrong element counts as missing.", "repeat's_area_A2": 73.8, "excess_volume_A3_per_A2": 0.26, "disturbed_atoms_per_nm2": 40.6, "thickness_of_their_layer_A": 5.1, "change_in_pairs_within_2.67_A_per_nm2": {"Al–Al": 4.1, "Al–Ni": -28.5, "Ni–Ni": 16.3}, "shortest_distances_A": {"Al–Al": {"here": 2.6, "in_the_bulk": 2.86}, "Al–Ni": {"here": 2.35, "in_the_bulk": 2.48}, "Ni–Ni": {"here": 2.43, "in_the_bulk": 2.86}}, "roomiest_hole's_distance_to_its_atoms_A": {"here": 2.06, "in_the_bulk": 1.6}}, "structure": {"repeat_in_the_plane_A": [[8.5913, 0.0, 0.0], [0.0, 8.5913, 0.0]], "lower_crystal": {"fills_the_heights_below_A": -0.716, "vectors_A": [[-2.8638, 0.0, 0.0], [0.0, -2.8638, 0.0], [0.0, 0.0, 2.8638]], "atoms_A": [["Ni", 2.864, 8.591, -1.432], ["Al", 1.432, 7.159, 0.0]]}, "atoms_between_A": [["Al", 1.426, 7.165, -0.002], ["Al", 7.153, 4.302, -0.002], ["Al", 4.289, 1.438, -0.002], ["Al", 1.432, 1.432, 0.0], ["Al", 7.159, 7.159, 0.0], ["Al", 4.296, 4.296, 0.0], ["Al", 7.165, 1.426, 0.002], ["Al", 1.438, 4.29, 0.002], ["Al", 4.302, 7.153, 0.002], ["Ni", 2.862, 5.73, 1.424], ["Ni", -0.002, 2.867, 1.423], ["Ni", 5.726, 0.003, 1.423], ["Ni", 2.86, 0.004, 1.436], ["Ni", -0.004, 5.732, 1.436], ["Ni", 5.723, 2.868, 1.436], ["Ni", 0.005, -0.005, 1.457], ["Ni", 2.869, 2.859, 1.458], ["Ni", 5.733, 5.723, 1.458], ["Al", 1.442, 4.286, 2.852], ["Al", 7.17, 1.422, 2.851], ["Al", 4.306, 7.15, 2.852], ["Al", 4.296, 1.433, 2.86], ["Al", 1.432, 7.16, 2.86], ["Al", 7.16, 4.297, 2.859], ["Al", 7.145, 7.175, 2.877], ["Al", 4.281, 4.311, 2.877], ["Al", 1.418, 1.448, 2.877], ["Ni", 5.721, 2.872, 4.266], ["Ni", -0.006, 5.735, 4.266], ["Ni", 2.858, 0.008, 4.265], ["Ni", 2.814, 5.778, 4.288], ["Ni", 5.678, 0.05, 4.288], ["Ni", 8.542, 2.914, 4.288], ["Ni", 0.055, 8.539, 4.334], ["Ni", 2.919, 2.81, 4.334], ["Ni", 5.783, 5.675, 4.334], ["Al", 7.152, 1.44, 5.593], ["Al", 1.425, 4.304, 5.593], ["Al", 4.288, 7.168, 5.593], ["Al", 7.187, 7.134, 5.728], ["Al", 1.46, 1.407, 5.728], ["Al", 4.323, 4.27, 5.728], ["Al", 1.431, 7.162, 5.94], ["Al", 7.158, 4.299, 5.94], ["Al", 4.295, 1.435, 5.94], ["Ni", 8.451, 0.143, 7.057], ["Ni", 2.724, 3.007, 7.057], ["Ni", 5.587, 5.87, 7.057], ["Ni", 5.812, 8.509, 7.175], ["Ni", 2.948, 5.645, 7.175], ["Ni", 0.084, 2.781, 7.176], ["Al", 6.537, 2.057, 8.04], ["Al", 3.674, 7.784, 8.04], ["Al", 0.81, 4.921, 8.04], ["Ni", 7.029, 4.429, 8.484], ["Ni", 4.166, 1.564, 8.484], ["Ni", 1.302, 7.292, 8.484], ["Al", 4.555, 4.039, 8.592], ["Al", 1.692, 1.175, 8.592], ["Al", 7.42, 6.903, 8.592], ["Ni", 5.152, 6.307, 9.411], ["Ni", 8.015, 0.58, 9.411], ["Ni", 2.288, 3.444, 9.411], ["Al", 2.735, 5.861, 9.791], ["Al", 8.463, 2.998, 9.791], ["Al", 5.599, 0.134, 9.791], ["Ni", 0.29, 5.444, 10.297], ["Ni", 6.016, 2.581, 10.297], ["Ni", 3.153, 8.308, 10.297], ["Al", 3.667, 2.068, 10.789], ["Al", 0.804, 7.796, 10.789], ["Al", 6.531, 4.932, 10.79], ["Ni", 1.283, 1.589, 11.206], ["Ni", 7.011, 7.317, 11.205], ["Ni", 4.147, 4.453, 11.206], ["Al", 4.611, 6.854, 11.713], ["Al", 7.474, 1.127, 11.713], ["Al", 1.747, 3.99, 11.714], ["Ni", 2.224, 6.378, 12.186], ["Ni", 5.088, 0.65, 12.186], ["Ni", 7.952, 3.514, 12.186], ["Al", 5.572, 3.032, 12.683], ["Al", 2.708, 0.168, 12.683], ["Al", 8.435, 5.896, 12.683], ["Ni", 3.178, 2.563, 13.157], ["Ni", 0.314, 8.291, 13.157], ["Ni", 6.042, 5.427, 13.157], ["Al", 6.527, 7.806, 13.613], ["Al", 3.663, 4.943, 13.613], ["Al", 0.8, 2.079, 13.613], ["Ni", 7.017, 1.591, 14.11], ["Ni", 1.289, 4.455, 14.11], ["Ni", 4.153, 7.319, 14.11], ["Al", 1.759, 6.849, 14.579], ["Al", 7.486, 3.985, 14.579], ["Al", 4.623, 1.121, 14.579], ["Ni", 5.1, 3.509, 15.058], ["Ni", 2.236, 0.646, 15.058], ["Ni", 7.964, 6.373, 15.058], ["Al", 8.443, 0.166, 15.542], ["Al", 2.716, 3.03, 15.542], ["Al", 5.579, 5.894, 15.542], ["Ni", 6.056, 8.282, 16.014], ["Ni", 0.328, 2.555, 16.014], ["Ni", 3.192, 5.418, 16.014]], "upper_crystal": {"fills_the_heights_above_A": 16.253, "vectors_A": [[-2.8638, -2.8638, 0.0], [2.8638, -5.7275, 0.0], [-1.9092, 1.9092, 0.9546]], "atoms_A": [["Ni", 6.055, 8.282, 16.014], ["Al", 3.669, 7.805, 16.491]]}}, "run_times": ["r²SCAN relaxation of the bulk, in our DFT code (2 atoms): 6 s on 16 vCPUs (AMD EPYC).", "search for the boundary's low forms, on the learned potentials NEP89, PET-MAD-XS and PET-MAD, 5 runs: 5,448 to 5,457 s each on 32 vCPUs (AMD EPYC, Intel Xeon).", "anneals by molecular dynamics, and relaxations with a learned potential, and not DFT, 3 runs (186 to 198 atoms): 356 to 391 s each on one shared H100.", "r²SCAN relaxation of a form of the boundary, in our DFT code, 13 runs (186 to 198 atoms): 67 to 287 s each on 16 vCPUs (AMD EPYC, AMD EPYC 9755, Intel Xeon, Intel Xeon 6975P-C).", "r²SCAN single points of the grains' perfect crystals, in our DFT code, 2 runs (2 atoms): 6 to 43 s each on 16 vCPUs (AMD EPYC, Intel Xeon).", "r²SCAN single point of the bicrystal, in our DFT code, 2 runs (192 to 198 atoms): 3,672 to 4,510 s each on 16 vCPUs (AMD EPYC 9755, Intel Xeon).", "PBEsol relaxation of the bulk, in our DFT code (2 atoms): 6 s on 16 vCPUs (AMD EPYC).", "PBEsol single point of the bicrystal, in our DFT code (198 atoms): 875 s on 16 vCPUs (Intel Xeon).", "PBEsol single points of the grains' perfect crystals, in our DFT code (2 atoms): 33 s on 16 vCPUs (Intel Xeon).", "RPBE relaxation of the bulk, in our DFT code (2 atoms): 6 s on 16 vCPUs (AMD EPYC).", "RPBE single point of the bicrystal, in our DFT code (198 atoms): 1,378 s on 16 vCPUs (Intel Xeon).", "RPBE single points of the grains' perfect crystals, in our DFT code (2 atoms): 90 s on 16 vCPUs (Intel Xeon).", "r²SCAN transmission in our DFT code, 2 runs (285 to 288 atoms): 1,327 to 2,073 s each on 32 vCPUs (AMD EPYC, Intel Xeon).", "PBEsol transmission in our DFT code (288 atoms): 3,437 s on 32 vCPUs (Intel Xeon).", "LAK transmission in our DFT code, in which at least one calculation stopped for want of memory (288 atoms): 483 s on 32 vCPUs (AMD EPYC).", "LAK transmission in our DFT code (288 atoms): 179 s on one H100."]}